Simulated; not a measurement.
{"formula": "Ta3Nb4Sn", "space_group": "P4/mmm", "property": "Bader charges", "method": {"name": "r²SCAN, with Bader's analysis of the density", "program": "our DFT code", "known_error": "In our tests on over 100 crystals, our DFT code's and VASP's mean charges of an element differed by 0.01 e in the median, and by about 0.3 e at most, in perchlorates, where our DFT code's match a calculation with all the electrons."}, "notes": ["Sites are numbered by element in the order of the structure's list, and are given only where an element's atoms differ by 0.05 e or more.", "A Bader charge is not an oxidation state: in a salt it's usually smaller, and in an alloy it also counts how the atoms share the space.", "Our own script averages the atoms' charges, and gives any maximum of the density on a bond between two like atoms of a non-metal or metalloid to those atoms.", "Electrons between the atoms, as in an electride, count as an atom's unless the density has a maximum there.", "The values leave out spin–orbit coupling."], "values": {"mean_charges_e": {"Ta": -0.04, "Nb": 0.23, "Sn": -0.82}, "charges_of_unlike_sites_e": {"Ta1": 0.09, "Ta2": -0.02, "Ta3": -0.19}, "mean_basin_volumes_Å3": {"Ta": 18.8, "Nb": 17.2, "Sn": 22.3}}, "structure": {"cell": {"a": 4.722, "c": 6.62}, "sites": [["Ta", "1a", 0, 0, 0], ["Ta", "1b", 0, 0, 0.5], ["Ta", "1c", 0.5, 0.5, 0], ["Nb", "4i", 0, 0.5, 0.239], ["Sn", "1d", 0.5, 0.5, 0.5]], "relaxed_in": "r²SCAN", "starting_structure": "a calculated one from the Alexandria database"}, "ground_state": {"method": "r²SCAN", "program": "our DFT code", "energy_above_hull_meV_per_atom": 93, "magnetic_order": "none"}, "run_times": {"this_property": ["Our DFT code, r²SCAN single point with Bader charges (8 atoms, 576 k-points): 39 s on 4 vCPUs (AMD EPYC)."]}}